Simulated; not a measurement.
{"formula": "Be5Te3Se2", "space_group": "I-4m2", "property": "point defect", "of": {"defect": "N on Te's site", "site": ["Te", "2c", 0, 0.5, 0.25]}, "method": {"name": "r²SCAN supercell at one k-point, searched from several starting structures in PBEsol, corrected for its size, and set against HSE06's band edges", "program": "VASP 6.6.1, with our DFT code for the band edges and the permittivity, and pydefect 0.10.1 for the correction", "known_error": "Twenty-four acceptors' levels were 0.26 eV from measured ones on average, and mostly too deep; formation energies were 0.5 eV off for Schottky and Frenkel pairs, nearly all in halides, and a like calculation of neutral oxygen vacancies was 0.8 eV off."}, "notes": ["Charges from +1 to −1 were calculated, in a supercell of 90 atoms whose images lie 11.6 Å apart. There, at one mean-value k-point, away from Γ, VASP relaxed nine defect structures with PBEsol, and then, with r²SCAN, the best at each charge that the defect held. A relaxation stops, often at its first step in the second functional, once it is predicted to gain under 4 meV more in the first or 8 meV in the second, and that gain is counted. One that runs out of steps may have up to 50 meV left. The size correction (after Kumagai and Oba) uses a static permittivity of 8.0 to 8.2 by axis. Of two sites it is on the one that is lowest at a charge of −1, by 0.01 eV in PBEsol. Its other charges were started only there, and on another site its levels may differ.", "N₂ is taken as no richer than at 1000 K and 1 bar, and all else is at 0 K.", "The remaining notes are on the crystal's structure and ground state.", "The gap in r²SCAN is typically 20 to 30% too narrow, by our tests.", "With spin–orbit coupling a gap in r²SCAN is usually too narrow, so it needn't be nearer the real one than the gap without."], "caution": "Some of these results are doubtful; see the notes after them.", "structure": {"cell": {"a": 3.871, "c": 27.197}, "sites": [["Be", "2a", 0, 0, 0], ["Be", "4e", 0, 0, 0.1968], ["Be", "4e", 0, 0, 0.4098], ["Te", "2c", 0, 0.5, 0.25], ["Te", "4f", 0, 0.5, 0.6437], ["Se", "4f", 0, 0.5, 0.0451]], "relaxed_in": "r²SCAN", "starting_structure": "a calculated one, made by putting other elements into a structure from the Materials Project or the Crystallography Open Database and relaxing it with the learned potential PET-OMat"}, "values": {"host_band_gap_eV": 2.66, "stable_charges": [0, -1], "transition_levels": [{"charges": "0/-1", "above_valence_band_eV": 0.11, "below_conduction_band_eV": 2.55, "kind": "shallow acceptor"}], "formation_energy_with_fermi_level_at_valence_band_top_eV": {"0": 2.56, "-1": 2.67}, "formation_energy_with_fermi_level_in_mid_gap_eV": 1.34, "growth_for_these_energies": {"favours_the_defect": "most", "chemical_potentials_from_elements_at_0_K_eV": {"N": -1.65, "Te": 0.0}, "in_equilibrium_with": ["the phases into which the crystal would decompose, in its place", "elemental Te", "solid BeTe from the Materials Project", "solid Be₃N₂ from the Materials Project"]}}, "ground_state": {"method": "r²SCAN", "program": "our DFT code", "energy_above_hull_meV_per_atom": 34, "magnetic_order": "none"}, "notes_on_the_results": {"notes": ["Aligned by the mean electrostatic potential, HSE06's valence-band top lies 0.30 eV below r²SCAN's, and its conduction-band bottom 0.03 eV above r²SCAN's, whose gap is 2.33 eV with the supercell's settings. These values leave out spin–orbit coupling, which narrows the ground state's gap by 0.27 eV. Unless it is said below, a deep level stays put while those edges move, so its depth changes by that edge's shift.", "The level (0/−1) is shallow: no deeper state of its hole was found by a search that began in PBEsol, and a hydrogen-like model with a calculated band mass of 0.53 free-electron masses binds it by roughly 0.11 eV.", "At a charge of −1, it has 4 Be at 1.70 Å, where Te had 4 Be at 2.42 Å, and 4 Be atoms have moved 0.7 Å towards the defect's site.", "These energies put the crystal 34 meV per atom above its competing phases of other formulas, so it is taken as level with them, which narrows the chemical potentials' range or fixes them.", "Only the nearest neighbours are listed, so longer bonds may be left out. HSE06 often makes so wide a gap too narrow, by a few tenths of an eV or, in the widest, by over 2 eV, so levels may lie further from one edge or both than is given, and one just inside the true gap may be missed. The edges' error also passes into the formation energies of charged states, and of those with a shallow or localised carrier."]}, "run_times": {"this_property": ["Our DFT code, r²SCAN single point (10 atoms, 49 k-points): 9 s on 4 vCPUs (AMD EPYC).", "Our DFT code, HSE06 single point with band energies (10 atoms, 49 k-points, bands at 3 k-points): 67 s on 16 vCPUs (AMD EPYC).", "Our DFT code, r²SCAN single point with band energies (10 atoms, 144 k-points, bands at 4 k-points): 11 s on 4 vCPUs (AMD EPYC).", "Our DFT code, r²SCAN DFPT Γ-point phonons, permittivity and Born charges with their ground state (10 atoms, 81 k-points, further k-points of its own for the field's response): 34 s on 16 vCPUs (AMD EPYC).", "pydefect, finite-size charge corrections, 8 runs: 2 to 3 s each on 4 vCPUs, summing to 22 s.", "Its runs, timed or not, include those on the perfect crystal, and any on an element, but not those behind its hull of competing phases."]}}